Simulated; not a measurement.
{"fragment": "SiCl4", "formula": "SiCl4", "face": "Mo₅Si₃(110)", "about": "Part of a network of reactions for the thermal atomic layer deposition of Mo5Si3 on itself. The slab was cut from the crystal at rev-vdW-DF2's lattice (a = 9.661, c = 4.905 Å), and is 6.8 Å thick, with its lowest 39% of atoms held and Si outermost. In rev-vdW-DF2 it had the lowest surface energy of 18 endings of 3 low-index faces that aren't polar, each in its smallest cell, at chemical potentials midway between those of the film's equilibria with its two neighbouring solids. In rev-vdW-DF2's tests of this slab with Cl, CO and an adatom, a finer k-mesh than the energies' moved an energy of adsorption by up to 0.01 eV (0.7%), a wider cell (where the site was the same) by 0.010 eV (0.5%), and more held layers by 0.11 eV (5.8%), where the percentages are of those energies' mean size.", "method": "Plane-wave PAW DFT. rev-vdW-DF2 made the structures and vibrations, from starts that learned potentials proposed, and r²SCAN+rVV10, optB88-vdW and RPBE are single points on those structures. optB88-vdW is close kin to rev-vdW-DF2, so their agreement shows little, and RPBE has no dispersion, so it binds large fragments too weakly. A star marks what is adsorbed. Each fragment is alone in its cell on a clean face, where a film that grows is crowded and rough. Energies are electronic, with no zero-point energy unless they say so. The slab is Mo30Si24, with its lowest 21 atoms held, in a cell of 1.01 nm² by 25 Å, with a dipole correction. Its k-mesh is 2×2 shifted for structures and 3×3 for energies, which are extrapolated from a Gaussian smearing of 0.2 eV. Each energy had a search for lower electronic states. rev-vdW-DF2's also tested for a magnet, and the other methods have spin only where it found one. Free molecules and solids were relaxed in rev-vdW-DF2 too, in cells and meshes of their own, and each method has one cutoff for them and the slab. Atoms count as bonded within 1.22 times the sum of their covalent radii plus 0.1 Å, and hollows of different stacking aren't told apart. Wavenumbers are with the slab held still, so by the reduced mass the stretch of a bond to one of its atoms is too low, by up to about half where that atom is much the lighter.", "search": "The learned potential PET-MAD relaxed 112 starts, which were made by bringing the free molecule down onto the face, so a form that lies behind a barrier isn't among them. It then tried 96 changes to the lowest. Another learned potential relaxed 144 more starts. DFT relaxed 5 of the proposed structures.", "known_errors": ["Against 9 binding energies of H, O and small molecules on Ru, Rh and Ir, derived from measurements, the mean absolute error was 0.33 eV (29% of the mean size) in rev-vdW-DF2, 0.49 (43%) in r²SCAN+rVV10, 0.33 (29%) in optB88-vdW and 0.29 (25%) in RPBE. In rev-vdW-DF2, all of them were too strong. RPBE's error is mostly that of NH₃ and two alkanes, which it binds too weakly or not at all. In rev-vdW-DF2, 7 differences between them of over 0.2 eV (0.61 on average) were 25% off, and 100% had the right sign. So rev-vdW-DF2 missed our pass mark (0.2 eV and 25%, with differences under 50% off and 85% right in sign). Trends between faces are barely tested. No measured case had a halogen, a precursor or a large ligand, or was on Mo or a compound.", "A random 75 early fragments were searched again, about three times as hard and from another seed. In rev-vdW-DF2 that found a state over 0.1 eV lower (3% of a mean formation energy) in 6 of them, by at most 0.8 eV. The larger ones among them had had about 50 to 65 starts on PET-MAD, where later ones have 112."], "adsorption_energy_eV": {"reaction": "SiCl4(g) → SiCl4*", "rev-vdW-DF2": -0.4, "r²SCAN+rVV10": -0.43, "optB88-vdW": -0.51, "RPBE": 0.22, "range": "0.73 eV, 187% of their mean size (0.11 eV without RPBE)", "signs": "differ, but only by RPBE's"}, "formation_energy_eV": {"reaction": "4 HCl(g) + SiH4(g) → SiCl4* + 4 H2(g)", "rev-vdW-DF2": -3.55, "r²SCAN+rVV10": -3.75, "optB88-vdW": -3.77, "RPBE": -2.53, "range": "1.24 eV, 36% of their mean size (0.22 eV without RPBE)", "signs": "agree"}, "desorption": {"about": "Whole, by detailed balance with an ideal gas, assuming that every collision sticks with no barrier, on 15 sites a nm². It may react sooner. The adsorbate's atoms vibrate harmonically on a rigid slab, with imaginary modes and those under 50 cm⁻¹ raised to that, which understates the entropy of what is loosely bound.", "°C": [200, 300, 400], "rev-vdW-DF2_zero_point_change_on_adsorbing_eV": 0.02, "free_energy_of_adsorption_at_10_Pa_eV": {"rev-vdW-DF2": [0.78, 1.0, 1.23], "r²SCAN+rVV10": [0.75, 0.98, 1.2], "optB88-vdW": [0.66, 0.89, 1.12]}, "log10_rate_constant_per_s": {"rev-vdW-DF2": [12.0, 12.6, 12.9], "r²SCAN+rVV10": [11.8, 12.3, 12.7], "optB88-vdW": [10.8, 11.6, 12.1], "range": [1.2, 1.0, 0.8]}, "unbound_at_this_structure_or_too_weakly_bound_for_a_rate_in": ["RPBE"]}, "in_rev-vdW-DF2": {"bonded": "no bond to the slab", "bonds_to_the_slab_Å": "none, and the nearest contact is 3.76 Å", "own_bonds_Å": {"Cl1–Si2": 2.04, "Si2–Cl3": 2.04, "Si2–Cl4": 2.04, "Si2–Cl5": 2.04}, "bader_charge_e": -0.05, "bader_charges_e": {"Cl1": -0.74, "Si2": 2.86, "Cl3": -0.73, "Cl4": -0.71, "Cl5": -0.74}, "work_function_eV": {"clean": 4.92, "with_it": 4.8}, "largest_move_of_a_slab_atom_Å": 0.01, "wavenumbers_cm-1": "9 11 13 25 29 34 138 138 204 206 207 394 576 578 595", "structure_Å": "Cl1 0.00 0.00 2.77; Si2 1.45 -1.10 3.68; Cl3 3.26 -0.19 3.42; Cl4 1.05 -1.26 5.67; Cl5 1.52 -2.96 2.85"}, "run_times": ["a search for a fragment's poses with the learned potential PET-MAD (59 atoms): 386 s on 16 vCPUs (AMD EPYC).", "relaxations with a learned potential, and not DFT (59 atoms): 23 s on one shared H100.", "rev-vdW-DF2 relaxation of a slab, 6 runs (54 to 59 atoms): 20 to 468 s each on 16 vCPUs (AMD EPYC, Intel Xeon).", "rev-vdW-DF2 single point on a slab, with a search for lower electronic states, 3 runs (54 to 59 atoms): 17 to 198 s each on 16 vCPUs (AMD EPYC, Intel Xeon).", "r²SCAN+rVV10 single point on a slab, with a search for lower electronic states, 2 runs (54 to 59 atoms): 51 to 68 s each on 16 vCPUs (AMD EPYC).", "optB88-vdW single point on a slab, with a search for lower electronic states, 2 runs (54 to 59 atoms): 29 to 41 s each on 16 vCPUs (AMD EPYC, Intel Xeon).", "RPBE single point on a slab, with a search for lower electronic states, 2 runs (54 to 59 atoms): 26 to 41 s each on 16 vCPUs (AMD EPYC, Intel Xeon).", "rev-vdW-DF2 force constants of an adsorbate by finite differences in the DFT code (59 atoms): 821 s on 16 vCPUs (Intel Xeon)."]}